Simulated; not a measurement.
{"compound": "Hf(C16H34N2O2)(OiPr)2", "formula": "C22H48HfN2O4", "g_per_mol": 583.1, "ligands_with_charges_guessed_from_their_bond_lengths": {"C16H34N2O2": "CN(CCN(C)CC([O-])C(C)(C)C)CC([O-])C(C)(C)C, bound by 2 N and 2 O in the start", "OiPr": "CC(C)[O-], bound by 1 O in the start"}, "crystal": "This packing is hypothetical. The start is the measured structure of Ti(C16H34N2O2)(OiPr)2 (at 120 K, Day et al., 2007, doi:10.1039/b608680b; COD 7052059), with its Ti replaced by Hf. A real crystal of the compound, if there is one, may pack or join in another way, which would probably make it less volatile. As it's used here, it's in P-1 and is made of molecules, with 2 C22H48HfN2O4 in a primitive cell.", "method": "Plane-wave PAW DFT in VASP 6.6.1, at 520 eV, without spin–orbit coupling. rev-vdW-DF2 relaxed the crystal, with its cell and in its starting symmetry unless a mode at Γ proved clearly unstable, and the free molecule. r²SCAN-D4, r²SCAN+rVV10 and, in all but the dearest crystals, PBE0-D4 are single points on those structures. The compound is taken to stay this crystal and to evaporate whole: melting, other crystal forms, the loss of a ligand and decomposition weren't calculated, so a value doesn't show that it can be sublimed. Each molecule is in a cube that keeps it over 9 Å from its images, with a dipole correction. The crystal's k-mesh is 2×2×1 for its energies, in a primitive cell of 8.7×9.9×16.7 Å, and repeats over at least 10.5 Å for its relaxation. PBE0's exact exchange is cut off at 7 Å in both phases. No larger or smaller molecule was tried in the vapour. Its vibrations weren't calculated, so it has no vapour pressure, and the crystal's stability is untested.", "known_errors": ["In a check against measurements, rev-vdW-DF2 met our marks for enthalpies and temperatures, but missed our mark for changes between like compounds. They're mostly halides, carbonyls, cyclopentadienyls and β-diketonates, with no amide or alkoxide. Some vibrations, single points and gases' shapes were redone after its first scores.", "On 69 measured crystals the enthalpy's mean error was 13% in rev-vdW-DF2, 13% in r²SCAN-D4, 19% in r²SCAN+rVV10 and 11% in PBE0-D4, with biases of +8%, +3%, +17% and +3%. Part of that is the measurements', as two of one compound differ by 13% on average, in the 39 that have several. In rev-vdW-DF2 the change between 92 like pairs was off by 14 kJ/mol (81% of its mean size), with the right sign in 40 of the 53 changes of 10 kJ/mol or more.", "On 29, the kelvins at which a measured pressure is reached were off by 8%, 12%, 8% and 12%, in that order of methods, and the pressures by a mean 1.0, 1.6, 1.0 and 1.7 powers of ten. For the 16 metal-organics, hypothetical packings included, log10 of the calculated pressure over the measured one averaged +1.2, +1.9, +0.1 and +2.4, and 9 M(acac)3's entropies of sublimation were 12 to 20% too high, which r²SCAN+rVV10's high enthalpies offset.", "Hypothetical packings were off by 24% in 25 enthalpies and 15% in 6 temperatures, in rev-vdW-DF2. The worst temperature, ZrBr4's, was off by -44%.", "A second DFT program, our DFT code, repeated 44 early crystals' static energies on the same structures. It differed by a mean 1.5% in r²SCAN+rVV10, but was always lower in rev-vdW-DF2: by 4 to 7% for compounds with carbon, and by up to 18% for halides.", "In small crystals, 680 eV (six tested) or finer grids (five) moved the static energies by 0.6% at most. Another 3 Å on the least vacuum and the mesh's least repeat (eleven) moved them by up to 0.3%, or 2% in SbI3. A larger cell for the vibrations moved six crystals' entropies by up to 1.6%, and their lowest optical modes by up to 7%, but in 39 whose first cell had forces of over 0.04 eV/Å it moved the entropy by up to 6%, and in 17 of those a low mode by 10 to 58%. ", "For a random 30 early molecules of over 35 atoms, a longer search of the gas's shapes, from another seed, gained at most 0.6 kJ/mol (0.3% of the static energy). "], "spin": {"net_unpaired_electrons": "0", "about": "No other spin of the crystal's own molecule was calculated."}, "sublimation": [{"change": "Hf(C16H34N2O2)(OiPr)2, crystal → Hf(C16H34N2O2)(OiPr)2, gas", "static_energy_kJ_per_mol": {"rev-vdW-DF2": 140.9, "r²SCAN-D4": 121.3, "r²SCAN+rVV10": 146.1, "PBE0-D4": 113.0, "range": "33.1 kJ/mol, 25% of their mean size"}, "enthalpy_at_298_K_kJ_per_mol_guessed_as_2RT_less": {"rev-vdW-DF2": 135.9, "r²SCAN-D4": 116.3, "r²SCAN+rVV10": 141.2, "PBE0-D4": 108.0, "range": "33.2 kJ/mol, 26% of their mean size"}}], "parts_of_the_first_static_energy_kJ_per_mol": {"parting_the_rigid_molecules_in_rev-vdW-DF2": 147.7, "their_relaxing_in_the_gas_in_rev-vdW-DF2": -6.8, "the_D4_term_of_r²SCAN-D4": 87.0, "the_D4_term_of_PBE0-D4": 134.1}, "in_rev-vdW-DF2": {"mean_bonds_Å": {"relaxed_crystal": {"Hf–O": 2.002, "Hf–N": 2.423}, "gas": {"Hf–O": 1.994, "Hf–N": 2.44}}, "crystal": {"density_g_per_cm3": 1.476, "short_contacts_between_molecules_Å": {"H···H": 2.16, "C···H": 2.82, "O···H": 2.73}, "space_group": "P-1", "hall_symbol": "-P 1", "cell_Å_and_degrees": [8.745, 9.864, 16.737, 91.607, 99.335, 112.302], "fractional_sites": "Hf 0.6092 0.3158 0.2503; O 0.4386 0.2595 0.3208; O 0.5990 0.4824 0.1913; O 0.4883 0.1733 0.1485; O 0.7940 0.4290 0.3462; N 0.6470 0.0869 0.2709; N 0.8774 0.3520 0.2138; C 0.3917 0.4531 0.3898; C 0.3093 0.1993 0.4392; C 0.6185 0.6775 0.1060; C 0.3412 0.4639 0.1062; C 0.1949 0.7741 0.0975; C 0.2207 0.9926 0.0201; C 0.1367 0.9840 0.1562; C 0.2056 0.7599 0.3743; C 0.9110 0.7505 0.3330; C 0.9999 0.6769 0.4681; C 0.4346 0.3174 0.3989; C 0.5317 0.5136 0.1147; C 0.4360 0.0195 0.1431; C 0.9635 0.5128 0.3435; C 0.2457 0.9415 0.1052; C 0.0196 0.6758 0.3787; C 0.6765 0.0614 0.3575; C 0.8709 0.3503 0.1251; C 0.4829 0.9751 0.2283; C 0.9901 0.4998 0.2550; C 0.7881 0.0862 0.2319; C 0.9323 0.2366 0.2476; H 0.4888 0.5393 0.3643; H 0.3810 0.4988 0.4485; H 0.2707 0.4229 0.3476; H 0.1820 0.1599 0.4013; H 0.3040 0.2424 0.4998; H 0.3456 0.1043 0.4467; H 0.6006 0.7424 0.1558; H 0.5680 0.7071 0.0474; H 0.7549 0.7086 0.1100; H 0.2844 0.3448 0.1118; H 0.2840 0.4861 0.0468; H 0.3125 0.5229 0.1549; H 0.0633 0.7179 0.0652; H 0.2043 0.7311 0.1574; H 0.2754 0.7426 0.0629; H 0.2458 0.1109 0.0240; H 0.3083 0.9749 0.9842; H 0.0910 0.9309 0.9870; H 0.1814 0.1047 0.1667; H 0.0045 0.9400 0.1241; H 0.1392 0.9405 0.2161; H 0.2505 0.8734 0.4032; H 0.2259 0.7671 0.3111; H 0.2851 0.7065 0.4063; H 0.7768 0.6883 0.3341; H 0.9237 0.7598 0.2688; H 0.9492 0.8630 0.3624; H 0.8704 0.6064 0.4736; H 0.0876 0.6374 0.5056; H 0.0259 0.7900 0.4928; H 0.5621 0.3514 0.4371; H 0.5566 0.4496 0.0663; H 0.5024 0.9837 0.1004; H 0.0451 0.4683 0.3831; H 0.5757 0.0714 0.3858; H 0.7966 0.1454 0.3891; H 0.6783 0.9505 0.3643; H 0.8301 0.4374 0.1028; H 0.7780 0.2445 0.0944; H 0.9954 0.3695 0.1097; H 0.3903 0.9760 0.2655; H 0.4868 0.8640 0.2261; H 0.9542 0.5797 0.2203; H 0.1229 0.5210 0.2522; H 0.7412 0.0570 0.1661; H 0.8324 0.0008 0.2549; H 0.9764 0.2662 0.3135; H 0.0403 0.2343 0.2217"}, "gas": {"Hf(C16H34N2O2)(OiPr)2": {"search": "The learned potential OrbMol-v2 relaxed 56 shaken starts, with any groups turned, and no other isomer tried. DFT relaxed the shape that it has in the crystal's start, and the potential's lowest. They ended within 0.3 kJ/mol.", "ligand_atoms_at_bonding_distance": "Hf has 2 N and 4 O", "dipole_D": 4.65, "structure_Å": "Hf 0.097 -0.029 0.056; O 1.111 1.151 1.240; O 0.974 -1.774 -0.044; O 0.800 0.543 -1.765; O -1.328 -0.385 1.462; N -1.198 1.881 -0.739; N -1.881 -0.961 -1.027; C 2.183 0.442 3.274; C 1.990 2.887 2.648; C 1.742 -4.002 -0.508; C 3.358 -2.097 -0.096; C 1.836 3.786 -3.401; C 2.697 1.460 -3.760; C 2.957 2.541 -1.521; C -3.592 -3.262 2.394; C -1.088 -3.100 2.594; C -2.550 -1.504 3.844; C 1.332 1.510 2.591; C 2.006 -2.507 -0.676; C 0.664 1.801 -2.364; C -2.399 -1.283 1.369; C 2.043 2.413 -2.748; C -2.400 -2.306 2.543; C -1.818 2.634 0.366; C -1.560 -1.625 -2.303; C -0.169 2.703 -1.426; C -2.361 -1.947 -0.025; C -2.216 1.401 -1.703; C -2.877 0.120 -1.218; H 1.684 -0.537 3.216; H 2.352 0.687 4.335; H 3.160 0.362 2.770; H 2.965 2.859 2.135; H 2.149 3.208 3.689; H 1.360 3.639 2.147; H 1.739 -4.264 0.563; H 2.514 -4.601 -1.015; H 0.762 -4.273 -0.930; H 3.519 -1.017 -0.233; H 4.182 -2.639 -0.587; H 3.385 -2.317 0.984; H 2.792 4.172 -3.790; H 1.449 4.529 -2.685; H 1.131 3.724 -4.248; H 2.829 0.462 -3.319; H 2.072 1.356 -4.663; H 3.682 1.843 -4.070; H 3.044 1.578 -0.998; H 3.964 2.861 -1.837; H 2.586 3.284 -0.797; H -3.677 -3.907 3.283; H -3.485 -3.921 1.517; H -4.540 -2.706 2.293; H -0.222 -2.421 2.616; H -0.967 -3.767 1.726; H -1.065 -3.727 3.500; H -1.718 -0.794 3.956; H -3.493 -0.932 3.848; H -2.558 -2.179 4.715; H 0.348 1.557 3.107; H 2.000 -2.259 -1.760; H 0.116 1.697 -3.334; H -3.364 -0.727 1.472; H -1.033 2.935 1.073; H -2.525 1.990 0.906; H -2.342 3.535 -0.008; H -0.792 -2.390 -2.120; H -1.142 -0.895 -3.009; H -2.457 -2.102 -2.744; H 0.476 3.115 -0.634; H -0.644 3.545 -1.969; H -1.630 -2.771 -0.028; H -3.350 -2.352 -0.322; H -1.717 1.219 -2.665; H -2.984 2.182 -1.874; H -3.373 0.301 -0.255; H -3.659 -0.198 -1.936"}}}, "run_times": ["r²SCAN single point on a molecule, to choose its spin, in VASP (77 atoms): 61 s on 32 vCPUs (AMD EPYC).", "rev-vdW-DF2 relaxation of a crystal and its cell in VASP (154 atoms): 2,403 s on 16 vCPUs (AMD EPYC).", "single points on a crystal, up to r²SCAN+rVV10, in VASP (154 atoms): 765 s on 16 vCPUs (AMD EPYC).", "single points on a crystal, up to PBE0, in VASP (154 atoms): 4,017 s on 16 vCPUs (AMD EPYC).", "rev-vdW-DF2 single point on a molecule in its crystal's shape, in VASP (77 atoms): 178 s on 32 vCPUs (AMD EPYC).", "a search of a molecule's shapes, with the learned potential OrbMol-v2 (77 atoms): 364 s on 8 vCPUs (Intel Xeon).", "rev-vdW-DF2 relaxation of a molecule in VASP, 2 runs (77 atoms): 724 to 1,328 s each on 32 vCPUs (AMD EPYC).", "single points on a molecule, up to r²SCAN+rVV10, in VASP (77 atoms): 504 s on 32 vCPUs (AMD EPYC).", "single points on a molecule, up to PBE0, in VASP (77 atoms): 1,152 s on 32 vCPUs (AMD EPYC)."]}